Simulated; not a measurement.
{"formula": "Ra2PbSe3", "space_group": "Immm", "property": "refractive index and optical absorption", "method": {"name": "r²SCAN+rVV10 by independent particles, moved to HSE06's gap, without excitons, local fields, phonons or spin–orbit coupling", "program": "dft", "known_error": "In our tests on 54 crystals with direct gaps over 1.2 eV, it missed the refractive index measured below the gap by 3% on average, while Abbe numbers were about a quarter too high, and absorption near the edge was often only half the measured."}, "notes": ["If p, d or f levels of Pb form a band edge, spin–orbit coupling mixes them, which can shrink the spread between polarisations.", "The onsets share the error of HSE06's gap. In our tests on 56 compounds of Tl, Pb or Bi, HSE06 without spin–orbit coupling missed the measured gap by 0.5 eV on average, and was usually too wide.", "Coordinates of k are in the reciprocal axes of the conventional cell.", "The remaining notes are on the crystal's structure and ground state.", "Nearly all the compounds of Ra from which the hull is built are copies of like elements' compounds, so a missing competing phase is likelier than usual.", "The gap in r²SCAN+rVV10 is typically 20 to 30% too narrow, by our tests.", "With spin–orbit coupling a gap in r²SCAN+rVV10 is usually too narrow, so it needn't be nearer the real one than the gap without."], "caution": "Some of these results are doubtful; see the notes after them.", "structure": {"cell": {"a": 4.65, "b": 6.613, "c": 13.978}, "sites": [["Ra", "4i", 0, 0, 0.3328], ["Pb", "2a", 0, 0, 0], ["Se", "2d", 0.5, 0, 0.5], ["Se", "4j", 0.5, 0, 0.154]], "relaxed_in": "r²SCAN+rVV10", "starting_structure": "a guess, made by putting other elements into another crystal's structure, with its cell estimated from like compounds, by learned potentials and a fit to DFT's volumes"}, "values": {"refractive_index_at_long_wavelengths": 2.59, "electronic_permittivity": 6.7, "refractive_index_at_589_nm": 2.92, "refractive_index_at_589_nm_by_polarisation": {"along a": 2.84, "along b": 3.18, "along c": 2.74}, "birefringence_at_long_wavelengths": 0.145, "birefringence_at_589_nm": 0.437, "abbe_number": null, "onset_of_direct_absorption_at_1_per_μm_eV": 2.51, "onset_above_band_gap_eV": 0.0, "onset_of_direct_absorption_at_10_per_μm_eV": 2.59, "direct_absorption_at_589_nm_per_μm": 0, "efficiency_of_an_ideal_solar_cell_0.5_μm_thick_by_direct_absorption_percent": 12.3}, "ground_state": {"method": "r²SCAN+rVV10", "program": "dft", "energy_above_hull_meV_per_atom": 35, "magnetic_order": "none"}, "notes_on_the_results": {"notes": ["Every transition is moved up by 0.32 eV, which makes the least direct gap 2.51 eV, as in HSE06. That is also its band gap.", "The transition across r²SCAN+rVV10's least direct gap, at the zone-boundary point k = (0.5, 0.5, 0), is allowed: its Kane energy 2|p|²/m is 3.13 eV, as a mean over polarisations (0.12 along a, 9.3 along b and 0.00 along c).", "Some polarisation reaches 1 per μm at 2.51 eV, and at 3.14 eV all of them do, a spread of 0.63 eV. By axis, it is first reached at 3.14 eV along a, 2.51 eV along b and 2.97 eV along c.", "Up to 10 eV, the mean ε₂, smoothed by 0.1 eV, has peaks of 15 at 4.6 eV and 5.1 at 7.6 eV.", "The mean index rises by 0.6594 from 656 to 486 nm, for an Abbe number of 2.9, which doesn't count, since the crystal absorbs at or near those wavelengths.", "Sunlight (AM1.5G) offers 6.1 mA/cm² above the band gap of 2.51 eV, of which a film 500 nm thick on a mirror, with no reflection at its front, absorbs 6.1. With only the radiative loss of a perfect absorber with that gap, a film's efficiency would be 12.3%.", "Spin–orbit coupling, which is left out, narrows the least direct gap by 0.35 eV, and may move the onsets by as much. A solar cell's efficiency could be far from this one."]}, "run_times": {"this_property": ["HSE06 single point with band energies (6 atoms, 48 k-points, bands at 5 k-points): 26 s on 16 vCPUs (Intel Xeon).", "r²SCAN+rVV10 single point with independent-particle optics, 2 runs (6 atoms, 72 k-points): 46 s (1 k-point for the optics, 23 empty bands) and 3.6 min (48 empty bands, k·p interpolation between the k-points) on 4 vCPUs (Intel Xeon).", "Together these used 24 vCPU-minutes."]}}